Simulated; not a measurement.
{"formula": "Tl2CaP4O12", "space_group": "I-4", "property": "electric field gradients and quadrupole couplings", "method": {"name": "r²SCAN", "program": "dft", "known_error": "In our tests on 74 crystals, 83 quadrupole couplings of various elements lay typically 10% from the measured ones, and within 25% four times in five, though small ones can be far off."}, "notes": ["The gradients are for atoms at rest. Vzz is the tensor's principal value of largest size. A coupling is the size of eQVzz/h, for the isotope's tabulated quadrupole moment Q (Stone, IAEA, INDC(NDS)-0833, 2021). A site's number counts its element's sites in the structure's order.", "Spin–orbit coupling is left out, which can move the gradients at and beside Tl. In our tests it moved some heavy elements' by next to nothing, and Bi's in Bi₂Se₃ by over half.", "We haven't compared a gradient at Tl with measurement, so the known error doesn't cover it.", "The remaining notes are on the crystal's structure and ground state.", "The gap in r²SCAN is typically 20 to 30% too narrow, by our tests.", "With spin–orbit coupling a gap in r²SCAN is usually too narrow, so it needn't be nearer the real one than the gap without."], "values": {"sites": {"Tl": {"Vzz_1e21_V_per_m2": -8.35, "asymmetry": 0.56}, "Ca": {"Vzz_1e21_V_per_m2": -0.34, "asymmetry": 0.0, "isotope": "43Ca", "quadrupole_coupling_size_MHz": 0.332, "highest_NQR_line_MHz": 0.071}, "P": {"Vzz_1e21_V_per_m2": -8.25, "asymmetry": 0.57}, "O1": {"Vzz_1e21_V_per_m2": 12.5, "asymmetry": 0.49, "Vzz_axis": "at 27° to its shortest bond (to P)", "isotope": "17O", "quadrupole_coupling_size_MHz": 7.76, "highest_NQR_line_MHz": 2.23}, "O2": {"Vzz_1e21_V_per_m2": 7.84, "asymmetry": 0.15, "Vzz_axis": "towards a neighbouring P", "isotope": "17O", "quadrupole_coupling_size_MHz": 4.85, "highest_NQR_line_MHz": 1.45}, "O3": {"Vzz_1e21_V_per_m2": 8.11, "asymmetry": 0.13, "Vzz_axis": "towards a neighbouring P", "isotope": "17O", "quadrupole_coupling_size_MHz": 5.02, "highest_NQR_line_MHz": 1.5}}}, "structure": {"cell": {"a": 7.527, "c": 9.937}, "sites": [["Tl", "4e", 0, 0, 0.1675], ["Ca", "2c", 0, 0.5, 0.25], ["P", "8g", 0.1586, 0.2137, 0.5308], ["O", "8g", 0.0488, 0.8108, 0.5709], ["O", "8g", 0.1206, 0.6801, 0.0483], ["O", "8g", 0.1828, 0.7407, 0.342]], "relaxed_in": "r²SCAN", "starting_structure": "a guess, made by putting other elements into another crystal's structure, and relaxing or resizing it with learned potentials"}, "ground_state": {"method": "r²SCAN", "program": "dft", "energy_above_hull_meV_per_atom": 0, "magnetic_order": "none"}, "notes_on_the_results": {"notes": ["By Löwdin's projections, O1's p orbital along the axis of Vzz holds 1.48 electrons, and the two across it 1.79 each on average; O2's p orbital along the axis of Vzz holds 1.56 electrons, and the two across it 1.75 each on average; O3's p orbital along the axis of Vzz holds 1.55 electrons, and the two across it 1.76 each on average. These counts move charge from anions to cations, so they compare only between sites with like neighbours, and to about 0.03 electron. In our tests such counts followed large changes of a gradient, but not always those of about 10%."]}, "run_times": {"this_property": ["r²SCAN single point with electric field gradients (19 atoms, 5×5×5 k-mesh): 35 s on 4 vCPUs (Intel Xeon).", "r²SCAN single point (19 atoms, 5×5×5 k-mesh): 61 s on 4 vCPUs (Intel Xeon).", "Together these used 6.4 vCPU-minutes."]}}